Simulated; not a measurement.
{"formula": "La2In2Sn", "space_group": "C2/m", "property": "electric field gradients and quadrupole couplings", "method": {"name": "r²SCAN", "program": "dft", "known_error": "In our tests on 74 crystals, 83 quadrupole couplings of various elements lay typically 10% from the measured ones, and within 25% four times in five, though small ones can be far off."}, "notes": ["The gradients are for atoms at rest. Vzz is the tensor's principal value of largest size. A coupling is the size of eQVzz/h, for the isotope's tabulated quadrupole moment Q (Stone, IAEA, INDC(NDS)-0833, 2021). A site's number counts its element's sites in the structure's order.", "Spin–orbit coupling is left out, which can move the gradients at and beside In and Sn. In our tests it moved some heavy elements' by next to nothing, and Bi's in Bi₂Se₃ by over half."], "caution": "Some of these results are doubtful; see the notes after them.", "structure": {"cell": {"a": 12.212, "b": 4.824, "c": 12.18, "beta": 120.63}, "sites": [["La", "4i", 0.0591, 0, 0.3454], ["La", "4i", 0.1846, 0, 0.0828], ["In", "4i", 0.3664, 0, 0.4443], ["In", "4i", 0.4887, 0, 0.1181], ["Sn", "4i", 0.2358, 0, 0.7062]], "relaxed_in": "r²SCAN", "starting_structure": "a calculated one from the Alexandria database"}, "values": {"sites": {"La1": {"Vzz_1e21_V_per_m2": -1.86, "asymmetry": 0.77, "isotope": "139La", "quadrupole_coupling_size_MHz": 9.24, "highest_NQR_line_MHz": 1.85}, "La2": {"Vzz_1e21_V_per_m2": 6.14, "asymmetry": 0.44, "isotope": "139La", "quadrupole_coupling_size_MHz": 30.6, "highest_NQR_line_MHz": 6.42}, "In1": {"Vzz_1e21_V_per_m2": 3.98, "asymmetry": 0.8, "Vzz_axis": "along b", "isotope": "115In", "quadrupole_coupling_size_MHz": 74.3, "highest_NQR_line_MHz": 11.7}, "In2": {"Vzz_1e21_V_per_m2": -10.5, "asymmetry": 0.76, "Vzz_axis": "along b", "isotope": "115In", "quadrupole_coupling_size_MHz": 196, "highest_NQR_line_MHz": 31.0}, "Sn": {"Vzz_1e21_V_per_m2": -2.53, "asymmetry": 0.28}}}, "ground_state": {"method": "r²SCAN", "program": "dft", "energy_above_hull_meV_per_atom": 77, "magnetic_order": "none"}, "notes_on_the_results": {"notes": ["By Löwdin's projections, In1's p orbital along the axis of Vzz holds 0.68 electrons, and the two across it 0.76 each on average; In2's p orbital along the axis of Vzz holds 0.90 electrons, and the two across it 0.73 each on average. These counts move charge from anions to cations, so they compare only between sites with like neighbours, and to about 0.03 electron. In our tests an imbalance of under 0.2 electron followed the gradient poorly.", "At La1, La2 and Sn, a coarser mesh of k-points may change the gradient by up to a quarter, or by 0.04 × 10²¹ V/m² where it is small.", "Where the asymmetry is near 1, Vzz's sign and axis say little."]}, "run_times": {"this_property": ["r²SCAN single point with electric field gradients, 2 runs (10 atoms): 47 s (675 k-points) and 80 s (1,280 k-points) on 16 vCPUs (Intel Xeon).", "r²SCAN single point (10 atoms, 300 k-points): 44 s on 16 vCPUs (Intel Xeon).", "Together these used 46 vCPU-minutes."]}}